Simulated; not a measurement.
{"formula": "AlSb", "space_group": "F-43m", "property": "dielectric response", "method": {"name": "r²SCAN perturbation theory for the field, and r²SCAN+rVV10 finite displacements for the vibrations, at 0 K", "program": "dft", "known_error": "In our tests against measurements, in r²SCAN, electronic permittivities of main-group and closed-shell compounds were typically 4% too high (65 crystals), and static ones under 20 were 4% off (85, mostly measured at room temperature)."}, "notes": ["In our tests on crystals that have gaps under 1.5 eV and no Pb or Bi, the electronic permittivity was up to 40% off.", "The indices and the reflectance, at normal incidence, hold well below the gap and above the vibrations, and the polarisability is by Clausius and Mossotti's relation.", "The listed frequencies are harmonic, at Γ and transverse, with each degenerate set given once. Stability away from Γ wasn't calculated.", "The static permittivity is for a cell that keeps its shape, so it leaves out any part from a piezoelectric strain.", "The values leave out spin–orbit coupling.", "The remaining notes are on the crystal's structure and ground state.", "The gap in r²SCAN+rVV10 is typically 20 to 30% too narrow, by our tests.", "With spin–orbit coupling a gap in r²SCAN+rVV10 is usually too narrow, so it needn't be nearer the real one than the gap without."], "values": {"static_permittivity": 11.4, "electronic_permittivity": 10.2, "ionic_permittivity": 1.29, "refractive_index": 3.19, "principal_refractive_indices": [3.186, 3.186, 3.186], "birefringence": 0.0, "reflectance_below_the_gap": 0.273, "electronic_polarisability_Å3_per_formula_unit": 10.5, "static_permittivity_tensor": [[11.4, 0, 0], [0, 11.4, 0], [0, 0, 11.4]], "electronic_permittivity_tensor": [[10.2, 0, 0], [0, 10.2, 0], [0, 0, 10.2]], "born_charges_e": [{"site": "Al", "mean": 1.84}, {"site": "Sb", "mean": -1.84}], "infrared_active_frequencies_cm-1": [317], "permittivity_that_each_adds": [1.29], "other_optical_frequencies_cm-1": [], "highest_polar_longitudinal_frequency_cm-1": 337}, "measured": ["The measured highest Raman-active phonon that isn't an LO mode is 322 cm⁻¹, by Raman scattering, on a film (Lin et al., Solid State Communications, 1998).", "The measured static permittivity is 12.04, at room temperature, by infrared measurement (quoted by Young and Frederikse, Journal of Physical and Chemical Reference Data, 1973).", "The measured electronic permittivity is 10.24, at 300 K (quoted by Skelton et al., arXiv:2005.00277, 2020).", "A measured frequency includes anharmonicity, which a harmonic one leaves out, and a mode that the measurement doesn't see can lie higher.", "A static permittivity can change greatly with temperature where a phonon is soft.", "Measured: electronic permittivity 10.24 (zincblende, from refractive index).", "Measured: electronic permittivity 10.2 (cubic).", "Measured: electronic permittivity 10 (300 K).", "Measured: highest zone-centre phonon 319 cm⁻¹ (infrared reststrahlen reflectivity).", "Measured: refractive index 3.4 (zincblende, 300 K).", "Measured: refractive index 3.2 (298 K).", "Measured: refractive index 3.2 (cubic, at 5000 nm).", "Measured: static permittivity 11 (300 K).", "Measured: static permittivity 11 (zincblende).", "Measured: zone-centre LO phonon 340 cm⁻¹ (300 K).", "Measured: zone-centre LO phonon 340 cm⁻¹ (zincblende).", "Measured: zone-centre LO phonon 42.1 meV, or 340 cm⁻¹ (single crystal, 300 K, p-type, infrared reflectivity)."], "structure": {"cell": {"a": 6.159}, "sites": [["Al", "4a", 0, 0, 0], ["Sb", "4c", 0.25, 0.25, 0.25]], "relaxed_in": "r²SCAN+rVV10", "starting_structure": "a measured one from the Crystallography Open Database"}, "ground_state": {"method": "r²SCAN+rVV10", "program": "dft", "energy_above_hull_meV_per_atom": 0, "magnetic_order": "none"}, "notes_on_the_results": {"notes": ["The ions' part of the static permittivity comes from the vibration at 317 cm⁻¹, whose kinetic energy is 82% Al and 18% Sb."]}, "run_times": {"this_property": ["r²SCAN+rVV10 finite-difference Γ-point phonons with their ground state (2 atoms, 6×6×6 k-mesh): 12 s on 4 vCPUs (Intel Xeon).", "r²SCAN DFPT permittivity and Born charges with their ground state (2 atoms, 6×6×6 k-mesh, 8×8×8 k-mesh for the field's response in a reduced basis): 19 s on 4 vCPUs (Intel Xeon).", "Together these used 2.1 vCPU-minutes."]}}